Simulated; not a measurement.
{"formula": "Cs3AuGe4", "space_group": "Pmmn", "property": "band gap under pressure", "method": {"name": "r²SCAN, from cells of slightly less and more volume with the shape and atoms relaxed, at 0 K", "program": "dft", "known_error": "In our tests of r²SCAN on nine mostly stiff crystals without moments, the gap's dE/d ln V was on average 1.0 eV from the measured one and its dE/dP 7 meV per GPa, though a soft crystal's error per GPa can be many times that."}, "notes": ["The slopes leave out spin–orbit coupling, which can change them.", "The remaining notes are on the crystal's structure and ground state.", "In an intermetallic compound, boride, carbide or silicide of a transition metal, the gap in r²SCAN can be too wide as well as too narrow.", "With spin–orbit coupling a gap in r²SCAN is usually too narrow, so it needn't be nearer the real one than the gap without."], "caution": "Some of these results are doubtful; see the notes after them.", "structure": {"origin_choice": 2, "cell": {"a": 7.268, "b": 13.158, "c": 6.162}, "sites": [["Cs", "2a", 0.25, 0.25, 0.0675], ["Cs", "4e", 0.25, 0.0159, 0.6572], ["Au", "2b", 0.25, 0.75, 0.8027], ["Ge", "4e", 0.25, 0.6461, 0.1658], ["Ge", "4f", 0.5636, 0.25, 0.564]], "relaxed_in": "r²SCAN", "starting_structure": "a measured one from the Crystallography Open Database"}, "values": {"gap_slope_with_pressure_meV_per_GPa": -35.3, "gap_slope_with_log_volume_eV": 0.6, "least_direct_gap_slope_with_log_volume_eV": 0.5, "hydrostatic_bulk_modulus_GPa": 16.9}, "ground_state": {"method": "r²SCAN", "program": "dft", "energy_above_hull_meV_per_atom": 0, "band_gap_eV": 1.1, "band_gap_with_spin_orbit_eV": 0.99, "magnetic_order": "none"}, "notes_on_the_results": {"notes": ["With 2% less and more volume (steps of 0.02 in ln V), and the shape and atoms relaxed, the pressure changes by +0.36 and −0.32 GPa, which is a bulk modulus of 16.9 GPa. Each 1% of volume changes a by 0.37%, b by 0.50% and c by 0.13%.", "The r²SCAN gap changes by −12 meV when squeezed and by +12 meV when stretched, so dE/d ln V is 0.60 eV and dE/dP is −35.3 meV per GPa.", "The least direct gap changes by −10 meV when squeezed and by +10 meV when stretched, so its dE/d ln V is 0.50 eV and its dE/dP is −29.5 meV per GPa.", "A slope of under 1 eV in the volume is within the method's error, so even its sign is unsure."]}, "run_times": {"this_property": ["r²SCAN relaxation in a fixed cell, 6 runs (16 atoms, 64 k-points): from 20 s (3 steps) to 27 s (4 steps) on 16 vCPUs (AMD EPYC), summing to 2.4 min.", "r²SCAN single point with band energies, 3 runs (16 atoms, 18 k-points, bands at 36 k-points): 17 to 19 s each on 16 vCPUs (AMD EPYC), summing to 54 s.", "Together these used 52 vCPU-minutes."]}}